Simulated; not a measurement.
{"formula": "TlBr", "space_group": "Pm-3m", "property": "relaxed structure and ground state", "method": {"name": "PBE0", "program": "dft", "in_general": "The crystal is relaxed with density functional theory in a plane-wave PAW code, using PBE0, a hybrid functional with a quarter of exact exchange, with spin. DFT starts from a learned potential's guess (PET-MAD or PET-OMat) where that lies near the starting structure, and from the starting structure too where the guess goes far. A few collinear magnetic orders are tried wherever a moment survives, and the relaxation keeps the starting symmetry unless such an order lowers it. All this is at 0 K, for perfectly ordered crystals, without zero-point energy, spin–orbit coupling, a Hubbard U or long-range dispersion forces. Here r²SCAN relaxes each crystal first and searches its magnetic orders. PBE0 then relaxes it again on a coarser k-mesh, and its energy is corrected to the usual mesh by the change that r²SCAN shows between the two. In HSE06, where we tested it, that leaves an error of about 2 meV per atom in an insulator, and up to 20 in a metal. Where both functionals give a crystal no moments and a gap of over 0.15 eV, and r²SCAN shows that the coarser mesh displaces its structure, that is corrected in the same way.", "caveats": ["Spin–orbit coupling, which is left out, may narrow this gap. In our tests on 202 insulators with thallium, pooled over methods from PBE and r²SCAN to hybrids and G₀W₀, it took 0.15 eV off the gap in the median, and up to 1.0."]}, "values": {"volume_Å3_per_atom": 32.66, "density_g_per_cm3": 7.23, "formation_energy_eV_per_atom": -0.924, "band_gap_eV": 3.29, "least_direct_gap_eV": 3.29, "magnetic_order": "none"}, "structure": {"cell": {"a": 4.027}, "sites": [["Tl", "1a", 0, 0, 0], ["Br", "1b", 0.5, 0.5, 0.5]], "relaxed_in": "PBE0", "starting_structure": "a measured one from the Crystallography Open Database", "before_relaxation": {"space_group": "Pm-3m", "cell": {"a": 3.98}, "sites": [["Tl", "1a", 0, 0, 0], ["Br", "1b", 0.5, 0.5, 0.5]]}}, "measured": ["Measured at an unlisted temperature: a = 3.980 Å (Wyckoff, Crystal Structures, volume 1, 1963; COD 9008825). The relaxed volume is 3.6% larger."], "notes_on_the_results": {"notes": ["Relaxed TlBr: space group Pm-3m, 2 atoms in the primitive cell, 32.66 Å³ per atom, 7.23 g/cm³", "Neighbours: Tl has 8 Br at 3.49 Å [TlBr₈ cube]. Br has 8 Tl at 3.49 Å.", "Formation energy: −0.924 eV per atom, from hcp Tl (space group P6_3/mmc) and solid Br₂ (space group Cmce).", "Magnetism: no moments.", "r²SCAN had relaxed the crystal to 31.92 Å³ per atom.", "Band gap (PBE0): 3.29 eV, direct, at X. Spin–orbit coupling, which is left out, may narrow this gap. In our tests on 202 insulators with thallium, pooled over methods from PBE and r²SCAN to hybrids and G₀W₀, it took 0.15 eV off the gap in the median, and up to 1.0. On this structure r²SCAN's gap is 2.38 eV, and direct."]}, "run_times": {"this_calculation": ["r²SCAN single point, 3 runs (2 atoms): from 1 s (9×9×9 k-mesh) to 2 s (128 k-points, spin-polarised) on 4 vCPUs (Intel Xeon), summing to 4 s.", "r²SCAN relaxation, 2 runs (2 atoms, 4 steps): 4 s (686 k-points) and 5 s (128 k-points) on 4 vCPUs (Intel Xeon).", "PBE0 relaxation (2 atoms, 5×5×5 k-mesh, 4 steps): 58 s on 16 vCPUs (Intel Xeon).", "r²SCAN single point with band energies, 2 runs (2 atoms, 128 k-points): 1 s (bands at 45 k-points) and 1 s (bands at 4 k-points) on 4 vCPUs (Intel Xeon).", "PBE0 single point with band energies (2 atoms, 128 k-points, bands at 1 k-point): 8 s on 16 vCPUs (Intel Xeon).", "Together these used 19 vCPU-minutes."]}}